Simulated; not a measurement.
{"formula": "ScMn2Pt3", "space_group": "C2/m", "property": "magnetic ground state among collinear orders", "method": {"name": "r²SCAN", "program": "dft", "known_error": "On metals of V to Ni other than oxides and halides in our tests, it told rightly whether a magnet has a net moment or is an antiferromagnet in 82 of 96, made strong magnets' net moments 14% too large on average, and gave moments to 13 of 22 that have no magnetic order. Its competing phases and elements may have used any of our builds. Put on one zero, their energies agreed within 0.13 meV per atom in nine of ten, but about one magnetic run in fifty ended in another state."}, "notes": ["The moments are spins alone, and a site's is that within a sphere whose radius is about 0.4 of its atom's shortest bond.", "A label such as Mn1 counts that element's sites, in the structure's order.", "The values with spin–orbit coupling rest on a further run, with no atom moved and the spins started along c. All the others leave it out.", "Plain r²SCAN's moments in the antiferromagnetic metals that we tested were about right where the measured ones are large, but 1 to 2 μB too high where those are about 2 μB or less. Plain r²SCAN also gives moments, small or large, to many metals that have no magnetic order.", "r²SCAN's large moments on Mn made several metals' volumes over 5% too large in our tests."], "caution": "Some of these results are doubtful; see the notes after them.", "values": {"magnetic_order": "antiferromagnetic", "kind_of_order_is_decided_in_this_method": true, "net_moment_μB_per_formula_unit": 0.0, "site_moments_μB": {"Sc": [0.14, -0.14], "Mn1": [4.17, -4.17], "Mn2": [4.05, -4.05], "Mn3": [4.12, -4.12], "Pt3": [0.03, -0.03]}, "with_spin_orbit": {"sizes_of_spin_moments_μB": {"Mn": {"from": 4.03, "to": 4.16}}}, "without_it_on_the_same_k_points": {"sizes_of_spin_moments_μB": {"Mn": {"from": 4.04, "to": 4.17}}}, "list_of_orders_from_another_structure_or_filling": [{"order": "the ground state's order (spins opposed in 1/3 of the Mn2–Mn3 pairs at 3.15 Å, 2/3 of the Mn1–Mn3 pairs at 4.53 Å and all of the Mn1–Mn2 pairs at 5.50 Å)", "energy_meV_per_magnetic_atom": -30}, {"order": "spins opposed in all of the Mn2–Mn3 pairs at 3.15 Å, none of the Mn1–Mn3 pairs at 4.53 Å and all of the Mn1–Mn2 pairs at 5.50 Å", "energy_meV_per_magnetic_atom": -10.3}, {"order": "spins opposed in 1/3 of the Mn2–Mn3 pairs at 3.15 Å, 1/3 of the Mn1–Mn3 pairs at 4.53 Å and none of the Mn1–Mn2 pairs at 5.50 Å", "energy_meV_per_magnetic_atom": -5.6}, {"order": "parallel spins", "energy_meV_per_magnetic_atom": 0}]}, "structure": {"cell": {"a": 7.463, "b": 4.665, "c": 11.007, "beta": 96.61}, "sites": [["Sc", "4i", 0.3381, 0, 0.1698], ["Mn", "2a", 0, 0, 0], ["Mn", "2c", 0, 0, 0.5], ["Mn", "4i", 0.3231, 0, 0.6592], ["Pt", "4i", 0.0057, 0, 0.2542], ["Pt", "4i", 0.3309, 0, 0.9157], ["Pt", "4i", 0.3367, 0, 0.4178]], "relaxed_in": "r²SCAN", "starting_structure": "a calculated one from the Alexandria database"}, "ground_state": {"method": "r²SCAN", "program": "dft", "energy_above_hull_meV_per_atom": 41}, "notes_on_the_results": {"notes": ["By their coarse meshes of k-points, the list's energies can be several meV off.", "The runs in the list of orders had another structure, spin state or filling of the orbitals than the ground state, so their energies don't measure the coupling of its spins.", "The crystal's relaxation began in space group P-3m1 with 12 atoms in the primitive cell, and didn't keep that symmetry.", "Spins are opposed in all of the Mn2–Mn3 pairs at 2.81 Å and in none at 3.28 Å. The spins form alternating (101) layers, 2.9 Å apart.", "This is the lowest state found from 11 collinear starts. The list's distances and energies, per Mn, are from rougher runs with fewer k-points, on the structure to which parallel spins first relaxed. With the two compared states relaxed and with the full k-points, this state lies 81 meV per Mn below parallel spins. The list leaves out further states, from −5.1 up.", "This order ends lower than in the list, after a relaxation that strains the crystal by up to 8.4% and shifts atoms by up to 0.09 Å.", "Parallel spins gain 41 meV per Mn by a distortion that changes the crystal's symmetry, to which an opposed order led, and the comparison allows for that."]}}